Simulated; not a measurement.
{"formula": "CsCdInF6", "space_group": "Imma", "property": "spin–orbit splittings at the band edges", "method": {"name": "r²SCAN with spin–orbit coupling", "program": "dft", "known_error": "In our tests on 11 semiconductors with no atom heavier than tellurium, r²SCAN's split-off energies were typically 5% under the measured ones (in Carrier and Wei, arXiv:cond-mat/0403409), while its gaps are usually too narrow, and its spin splittings have had only one test against measurement (Sakano et al., arXiv:1205.3005)."}, "notes": ["The bands, and so the gap, were made self-consistent with spin–orbit coupling, with no atom moved.", "The crystal has an inversion, which with time reversal keeps every level twofold, so no band's spins are split.", "The remaining notes are on the crystal's structure and ground state.", "The gap of a halide in r²SCAN is typically 25 to 35% too narrow, by our tests."], "structure": {"cell": {"a": 7.764, "b": 8.011, "c": 11.173}, "sites": [["Cs", "4e", 0, 0.25, 0.6111], ["Cd", "4c", 0.25, 0.25, 0.25], ["In", "4a", 0, 0, 0], ["F", "4e", 0, 0.25, 0.3376], ["F", "4e", 0, 0.25, 0.9447], ["F", "16j", 0.1917, 0.0391, 0.1241]], "relaxed_in": "r²SCAN", "starting_structure": "a calculated one from the Alexandria database"}, "values": {"r²SCAN_gap_without_the_coupling_eV": 4.11, "r²SCAN_gap_with_the_coupling_eV": 4.11, "valence_top_at": "Γ", "conduction_bottom_at": "Γ", "valence_spin_splitting_meV": 0, "valence_spin_splitting_coefficient_α_eV_Å": 0, "conduction_spin_splitting_meV": 0, "conduction_spin_splitting_coefficient_α_eV_Å": 0}, "ground_state": {"method": "r²SCAN", "program": "dft", "energy_above_hull_meV_per_atom": 26, "magnetic_order": "none"}, "notes_on_the_results": {"notes": ["Without the coupling, neither edge is a threefold level that lies clear of the other bands, so no split-off energy is given."]}, "run_times": {"this_property": ["r²SCAN+SOC single point with band energies (18 atoms, 3×3×3 k-mesh, with a search for the band edges over many further k-points): 12 s on 16 vCPUs (Intel Xeon)."]}}